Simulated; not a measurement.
{"formula": "C14H6CoKN2O8", "space_group": "I4_1/a", "property": "effective masses", "method": {"name": "r²SCAN+rVV10 without spin–orbit coupling or phonons, as the bare bands' conductivity masses, averaged over each edge's carriers at 300 K", "program": "The DFT code and BoltzTraP2 26.3.1"}, "notes": ["A carrier's mass is the harmonic mean over directions.", "The distance to the next band is the least at one k-point, among the states within 0.1 eV of the edge.", "A density-of-states mass gives the effective density of states at 300 K, and can lie under the conductivity mass where a band isn't parabolic.", "Values are capped at 50 mₑ. A heavier mass is only rough, and the interpolation's noise can make it far too light.", "Coordinates of k are in the reciprocal axes of the conventional cell.", "The remaining notes are on the crystal's structure and ground state.", "The gap in r²SCAN+rVV10 is typically 20 to 30% too narrow, by our tests."], "caution": "Some of these results are doubtful; see the notes after them.", "structure": {"origin_choice": 2, "cell": {"a": 6.816, "c": 28.42}, "sites": [["K", "4a", 0, 0.25, 0.125], ["Co", "4b", 0, 0.25, 0.625], ["C", "8e", 0, 0.25, 0.4655], ["C", "16f", 0.0648, 0.0907, 0.7114], ["C", "16f", 0.0659, 0.0844, 0.7602], ["C", "16f", 0.1399, 0.4431, 0.3233], ["O", "16f", 0.041, 0.029, 0.9392], ["O", "16f", 0.1198, -0.0031, 0.633], ["N", "8e", 0, 0.25, 0.5606], ["H", "8e", 0, 0.25, 0.4273], ["H", "16f", 0.1208, 0.4546, 0.2222]], "relaxed_in": "r²SCAN+rVV10", "starting_structure": "a measured one from the Crystallography Open Database"}, "values": {"electron_mass_mₑ": "over 50", "electron_masses_by_direction_mₑ": {"in the ab plane": "over 50", "along c": "over 50"}, "electron_density_of_states_mass_mₑ": 20, "effective_density_of_conduction_states_at_300_K_per_cm3": 2.2e+21, "conduction_bottom_at": "Γ", "distance_to_the_next_conduction_band_eV": 0.0, "hole_mass_mₑ": "over 50", "hole_masses_by_direction_mₑ": {"in the ab plane": "over 50", "along c": "over 50"}, "hole_density_of_states_mass_mₑ": 22, "effective_density_of_valence_states_at_300_K_per_cm3": 2.5e+21, "valence_top_at": "Γ", "distance_to_the_next_valence_band_eV": 0.0}, "ground_state": {"method": "r²SCAN+rVV10", "program": "dft", "energy_above_hull_meV_per_atom": 175, "magnetic_order": "none"}, "notes_on_the_results": {"notes": ["Electrons, whose edge lies at Γ: 70 mₑ in the ab plane and 140 along c, with a harmonic mean of 83. Their density-of-states mass, with all bands and valleys, is 19.5 mₑ. At the edge's own wavevector, the next band lies 0.03 eV higher. Among the states within 0.1 eV of the edge, that vertical distance falls to zero.", "Holes, whose edge lies at Γ: 120 mₑ in the ab plane and 170 along c, with a harmonic mean of 130. Their density-of-states mass, with all bands and valleys, is 21.7 mₑ. At the edge's own wavevector, the next band lies 0.02 eV lower. Among the states within 0.1 eV of the edge, that vertical distance falls to zero.", "HSE06 puts the conduction bottom at zone-boundary point k = (0, 0, 1), so the electrons' masses may differ from these.", "HSE06 puts the valence top near k = (0.2, 0.4, 1), so the holes' masses may differ from these.", "The gap of these bands, 2.69 eV, is well under HSE06's with spin–orbit coupling, 4.55, but HSE06 can overstate the gaps of such compounds, so either may be the nearer."], "on_the_method": {"known_error": "We have no test on bands as narrow as its electrons' and holes', whose masses depend strongly on the functional, and whose real carriers often hop as small polarons."}}, "run_times": {"this_property": ["r²SCAN+rVV10 single point with band energies, 5 runs (64 atoms, 25 k-points): from 17 s (bands at 16 k-points) to 1.7 min (bands at 320 k-points) on 16 vCPUs (AMD EPYC), summing to 4.8 min.", "BoltzTraP2, band interpolation and Boltzmann transport (64 atoms, 14 bands, 180 irreducible k-points): 4 s on 4 vCPUs (AMD EPYC).", "Together these used 77 vCPU-minutes."]}}